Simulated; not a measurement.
{"formula": "CsAs2Te", "space_group": "P2_1/m", "property": "electric field gradients and quadrupole couplings", "method": {"name": "r²SCAN+rVV10", "program": "dft", "known_error": "In our tests on 74 crystals, 83 quadrupole couplings of various elements lay typically 10% from the measured ones, and within 25% four times in five, though small ones can be far off."}, "notes": ["The gradients are for atoms at rest. Vzz is the tensor's principal value of largest size. A coupling is the size of eQVzz/h, for the isotope's tabulated quadrupole moment Q (Stone, IAEA, INDC(NDS)-0833, 2021). A site's number counts its element's sites in the structure's order.", "Spin–orbit coupling is left out, which can move the gradients at and beside Te. In our tests it moved some heavy elements' by next to nothing, and Bi's in Bi₂Se₃ by over half.", "The remaining notes are on the crystal's structure and ground state.", "The gap in r²SCAN+rVV10 is typically 20 to 30% too narrow, by our tests."], "caution": "Some of these results are doubtful; see the notes after them.", "structure": {"cell": {"a": 7.663, "b": 7.133, "c": 10.55, "beta": 91.6}, "sites": [["Cs", "2e", 0.0236, 0.25, 0.386], ["Cs", "2e", 0.2012, 0.25, 0.008], ["As", "2e", 0.49, 0.25, 0.2897], ["As", "2e", 0.5016, 0.25, 0.7286], ["As", "4f", 0.3889, 0.0072, 0.5808], ["Te", "2e", 0.6937, 0.25, 0.1007], ["Te", "2e", 0.8382, 0.25, 0.7334]], "relaxed_in": "r²SCAN+rVV10", "starting_structure": "a guess, made by putting other elements into another crystal's structure, and relaxing or resizing it with learned potentials"}, "values": {"sites": {"Cs1": {"Vzz_1e21_V_per_m2": -1.82, "asymmetry": 0.87, "isotope": "133Cs", "quadrupole_coupling_size_MHz": 0.151, "highest_NQR_line_MHz": 0.03}, "Cs2": {"Vzz_1e21_V_per_m2": 3.99, "asymmetry": 0.03, "isotope": "133Cs", "quadrupole_coupling_size_MHz": 0.331, "highest_NQR_line_MHz": 0.071}, "As1": {"Vzz_1e21_V_per_m2": -14.9, "asymmetry": 0.01, "Vzz_axis": "at 64° to its shortest bond (to As)", "isotope": "75As", "quadrupole_coupling_size_MHz": 112, "highest_NQR_line_MHz": 56.2}, "As2": {"Vzz_1e21_V_per_m2": -15.5, "asymmetry": 0.3, "Vzz_axis": "at 67° to its shortest bond (to As)", "isotope": "75As", "quadrupole_coupling_size_MHz": 116, "highest_NQR_line_MHz": 59.0}, "As3": {"Vzz_1e21_V_per_m2": -13.9, "asymmetry": 0.34, "Vzz_axis": "at 60° to its shortest bond (to As)", "isotope": "75As", "quadrupole_coupling_size_MHz": 105, "highest_NQR_line_MHz": 53.4}, "Te1": {"Vzz_1e21_V_per_m2": 75.5, "asymmetry": 0.03}, "Te2": {"Vzz_1e21_V_per_m2": 70.0, "asymmetry": 0.04}}}, "ground_state": {"method": "r²SCAN+rVV10", "program": "dft", "energy_above_hull_meV_per_atom": 0, "magnetic_order": "none"}, "notes_on_the_results": {"notes": ["By Löwdin's projections, As1's p orbital along the axis of Vzz holds 1.24 electrons, and the two across it 0.97 each on average; As2's p orbital along the axis of Vzz holds 1.25 electrons, and the two across it 0.95 each on average; As3's p orbital along the axis of Vzz holds 1.25 electrons, and the two across it 0.99 each on average. These counts move charge from anions to cations, so they compare only between sites with like neighbours, and to about 0.03 electron. In our tests such counts followed large changes of a gradient, but not always those of about 10%.", "Where the asymmetry is near 1, Vzz's sign and axis say little."]}, "run_times": {"this_property": ["r²SCAN+rVV10 single point with electric field gradients (16 atoms, 72 k-points): 10 s on 16 vCPUs (AMD EPYC).", "r²SCAN+rVV10 single point (16 atoms, 72 k-points): 33 s on 16 vCPUs (Intel Xeon).", "Together these used 11 vCPU-minutes."]}}